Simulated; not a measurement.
{"formula": "NaAgPdF6", "space_group": "P-31c", "property": "effective masses", "method": {"name": "r²SCAN without spin–orbit coupling or phonons, as the bare bands' conductivity masses, averaged over each edge's carriers at 300 K", "program": "The DFT code and BoltzTraP2 26.3.1"}, "notes": ["A carrier's mass is the harmonic mean over directions.", "The distance to the next band is the least at one k-point, among the states within 0.1 eV of the edge.", "Spin–orbit coupling splits a degenerate valence top, and can make the holes' density-of-states mass lighter.", "Coordinates of k are in the reciprocal axes of the conventional cell.", "The remaining notes are on the crystal's structure and ground state.", "r²SCAN puts Cu's and Ag's filled d levels too high, so such a compound's gap is typically 1 to 2 eV too narrow, and can close."], "caution": "Some of these results are doubtful; see the notes after them.", "values": {"electron_mass_mₑ": 3.5, "electron_masses_by_direction_mₑ": {"in the ab plane": 5.1, "along c": 2.2}, "electron_density_of_states_mass_mₑ": 6.2, "effective_density_of_conduction_states_at_300_K_per_cm3": 3.9e+20, "conduction_bottom_at": "near k = (0.66, −0.33, 0.32)", "distance_to_the_next_conduction_band_eV": 0.06, "hole_mass_mₑ": 2.9, "hole_masses_by_direction_mₑ": {"in the ab plane": 3.6, "along c": 2.0}, "hole_density_of_states_mass_mₑ": 11, "effective_density_of_valence_states_at_300_K_per_cm3": 9.1e+20, "valence_top_at": "Γ", "distance_to_the_next_valence_band_eV": 0.0}, "structure": {"cell": {"a": 5.595, "c": 9.365}, "sites": [["Na", "2c", "1/3", "2/3", 0.25], ["Ag", "2b", 0, 0, 0], ["Pd", "2d", "2/3", "1/3", 0.25], ["F", "12i", 0.0466, 0.3787, 0.6343]], "relaxed_in": "r²SCAN", "starting_structure": "a calculated one from the Alexandria database"}, "ground_state": {"method": "r²SCAN", "program": "dft", "energy_above_hull_meV_per_atom": 6, "magnetic_order": "none"}, "notes_on_the_results": {"notes": ["Two bands meet at the valence top, to within 5 meV.", "HSE06 puts the valence top near k = (0.66, −0.33, 0.32), so the holes' masses may differ from these.", "The gap of these bands, 1.17 eV, is well under HSE06's with spin–orbit coupling, 2.21, so their edges may be other states than the real ones, or have other shapes."], "on_the_method": {"known_error": "We have no test on bands as narrow as its electrons', whose masses depend strongly on the functional, and whose real carriers often hop as small polarons."}}, "run_times": {"this_property": ["r²SCAN single point with band energies, 2 runs (18 atoms, 48 k-points): 11 s (bands at 1 k-point) and 26 s (bands at 40 k-points) on 4 vCPUs (Intel Xeon).", "r²SCAN single point with band energies, 4 runs (18 atoms, 48 k-points): from 21 s (bands at 251 k-points) to 36 s (bands at 320 k-points) on 16 vCPUs (Intel Xeon), summing to 1.8 min.", "BoltzTraP2, band interpolation and Boltzmann transport (18 atoms, 8 bands, 513 irreducible k-points): 7 s on 4 vCPUs (AMD EPYC).", "Together these used 32 vCPU-minutes."]}}